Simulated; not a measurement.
{"formula": "CaMgGe2O6", "space_group": "C2/c", "property": "surface energy and band edges", "of": {"face": "(0 0 1)", "termination": "O, with O at 0.62 Å, O at 0.76 Å and Ge at 1.12 Å beneath it as cut"}, "method": {"name": "r²SCAN on a slab, with HSE06 for the band edges that are marked so", "program": "dft", "known_error": "In our tests on ten faces, ionisation energies were on average 0.4 eV off in HSE06 and 0.8 in r²SCAN, and up to 1.1 and 1.7 too low (MgO), and seven faces' affinities 0.3 and 0.4 eV off on average, and up to 0.9 and 1.2; the surface energy is untested."}, "notes": ["The band edges are the crystal's own, and leave out the face's states in the gap.", "The cut parts a slightly buckled plane of atoms, and a face that ends in the whole plane can have very different values.", "The cut breaks 8.8 Ca–O (2.36 to 2.65 Å), 4.4 Ge–O (1.79 Å) and 4.4 Mg–O (2.08 Å) bonds per nm², for the two new faces together.", "The slab is bare and stoichiometric. A learned potential (PET-OMat) chose its cut and starting positions, from which r²SCAN relaxed it, with its middle held. A reconstruction may have been missed.", "The remaining notes are on the crystal's structure and ground state.", "The gap in r²SCAN is typically 20 to 30% too narrow, by our tests."], "caution": "Some of these results are doubtful; see the notes after them.", "values": {"surface_energy_J_per_m2": 1.11, "ionisation_energy_eV": 6.48, "electron_affinity_eV": 2.42, "ionisation_energy_hse06_eV": 7.23, "electron_affinity_hse06_eV": 2.06, "gap_at_face_eV": 3.69, "filled_surface_states_above_valence_top_eV": 0.15, "empty_surface_states_below_conduction_bottom_eV": 0.21, "tensile_surface_stress_averaged_over_directions_N_per_m": 1.9, "outer_atoms_move_out_from_slab_middle_A": {"O": -0.56}}, "structure": {"cell": {"a": 10.124, "b": 8.95, "c": 5.432, "beta": 105.28}, "sites": [["Ca", "4e", 0, 0.1949, 0.25], ["Mg", "4e", 0, 0.5886, 0.25], ["Ge", "8f", 0.2156, 0.0991, 0.7727], ["O", "8f", 0.1081, 0.4089, 0.1333], ["O", "8f", 0.1355, 0.2633, 0.6591], ["O", "8f", 0.1411, 0.0286, 0.0144]], "relaxed_in": "r²SCAN", "starting_structure": "a calculated one from the Materials Cloud three-dimensional crystals database, as copied in the data set Massive Atomic Diversity", "slab": {"atoms": 60, "thickness_A": 15.7, "surface_cell": {"a": 6.76, "b": 6.76, "gamma": 97.0}}}, "ground_state": {"method": "r²SCAN", "program": "dft", "energy_above_hull_meV_per_atom": 0, "magnetic_order": "none"}, "notes_on_the_results": {"notes": ["Relaxing forms new Ge–O bonds of 1.86 Å in place of severed ones.", "It moves Ge atoms by up to 1.6 Å, so the values are of a face that has rearranged, and may no longer end as it was cut.", "The surface energy isn't converged with thickness: a thinner slab gives 1.37 J/m².", "The gap at the face isn't converged with thickness: a thinner slab's is at most 3.31 eV."]}, "run_times": {"this_property": ["The learned potential PET-OMat, first guess at the structure, which DFT may not use (20 atoms): 13 s on 4 vCPUs (AMD EPYC).", "The learned potential PET-OMat, screening and relaxations of candidate slabs, 4 runs: from 2.1 min (at most 128 atoms, 1 face) to 8.9 min (at most 128 atoms, 15 faces) on 16 vCPUs, summing to 19 min.", "r²SCAN relaxation in a fixed cell, 6 runs (cell with vacuum): from 24 s (40 atoms, 9 k-points, 6 steps) to 52 s (100 atoms, 6 k-points, 5 steps) on 16 vCPUs (AMD EPYC), summing to 3.7 min.", "r²SCAN single point, 7 runs (cell with vacuum): from 14 s (40 atoms, 9 k-points) to 44 s (100 atoms, 8 k-points) on 16 vCPUs (AMD EPYC), summing to 2.7 min.", "r²SCAN single point, 5 runs: from 16 s (20 atoms, 45 k-points) to 34 s (40 atoms, 4 k-points, cell with vacuum) on 4 vCPUs (AMD EPYC), summing to 2.0 min.", "r²SCAN single point with band energies, 3 runs (cell with vacuum): from 48 s (60 atoms, 9 k-points, bands at 20 k-points) to 1.7 min (100 atoms, 8 k-points, bands at 22 k-points) on 16 vCPUs (AMD EPYC), summing to 3.6 min.", "r²SCAN single point with band energies, 2 runs (20 atoms, bands at 1 k-point): 14 s (30 k-points) and 15 s (36 k-points) on 4 vCPUs (AMD EPYC).", "HSE06 single point with band energies (20 atoms, 30 k-points, bands at 1 k-point): 24 s on 16 vCPUs (AMD EPYC).", "HSE06 single point, 3 runs (cell with vacuum): from 4.7 min (40 atoms, 6 k-points) to 18 min (60 atoms, 6 k-points) on 16 vCPUs (AMD EPYC), summing to 28 min.", "Together these used 16 vCPU-hours.", "These runs were for 3 cuts of its faces together."]}}